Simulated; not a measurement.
{"formula": "NaLi3NiTeO6", "space_group": "C2", "property": "electric field gradients and quadrupole couplings", "method": {"name": "r²SCAN+U (U = 2.4 eV on Ni)", "program": "our DFT code", "known_error": "In our tests on 74 crystals, none a known magnet or with a U, 83 quadrupole couplings lay typically 10% from the measured ones, but small ones can be far off, and in four salts with nearly degenerate d orbitals Fe's Mössbauer splittings were mostly 1.6 to 3 times too large."}, "notes": ["The gradients are for atoms at rest. Vzz is the tensor's principal value of largest size. A coupling is the size of eQVzz/h, for the isotope's tabulated quadrupole moment Q (Stone, IAEA, INDC(NDS)-0833, 2021). A site's number counts its element's sites in the structure's order.", "Spin–orbit coupling is left out, which can move the gradients at and beside Te. In our tests it moved some heavy elements' by next to nothing, and Bi's in Bi₂Se₃ by over half.", "The gradient at Ni is less sure than the known error says. In our repeats of gradients over 0.3 × 10²¹ V/m² that passed our other checks, our DFT code's and VASP's sizes differed by over a quarter at 17 of 48 sites of Ni and 12 of 44 of Ir, against 4% of all others.", "The gradients are those of the magnetic state, whose order, uneven filling of the orbitals or slight distortion can give a site a gradient or an asymmetry that the structure's symmetry forbids. Where it makes a site's atoms differ, the largest is given. An NQR line leaves out the hyperfine field of that order, which would split it.", "The remaining notes are on the crystal's structure and ground state.", "In our tests on oxides of divalent Mn or Ni, the gap in r²SCAN with a U was mostly too narrow, by up to 1.8 eV.", "r²SCAN+U can choose the wrong magnetic order, or give one to a crystal that really has none."], "caution": "Some of these results are doubtful; see the notes after them.", "values": {"sites": {"Na": {"Vzz_1e21_V_per_m2": 0.7, "asymmetry": 0.46, "Vzz_axis": "at 67° to its shortest bond (to O)", "isotope": "23Na", "quadrupole_coupling_size_MHz": 1.76, "highest_NQR_line_MHz": 0.912}, "Li1": {"Vzz_1e21_V_per_m2": 0.03, "asymmetry": 0.95, "isotope": "7Li", "quadrupole_coupling_size_MHz": 0.029, "highest_NQR_line_MHz": 0.017}, "Li2": {"Vzz_1e21_V_per_m2": -0.2, "asymmetry": 0.41, "isotope": "7Li", "quadrupole_coupling_size_MHz": 0.193, "highest_NQR_line_MHz": 0.099}, "Li3": {"Vzz_1e21_V_per_m2": 0.194, "asymmetry": 0.15, "isotope": "7Li", "quadrupole_coupling_size_MHz": 0.188, "highest_NQR_line_MHz": 0.094}, "Ni": {"Vzz_1e21_V_per_m2": 1.09, "asymmetry": 0.32, "isotope": "61Ni", "quadrupole_coupling_size_MHz": 4.28, "highest_NQR_line_MHz": 2.18}, "Te": {"Vzz_1e21_V_per_m2": -1.92, "asymmetry": 0.37}, "O1": {"Vzz_1e21_V_per_m2": 10.2, "asymmetry": 0.48, "isotope": "17O", "quadrupole_coupling_size_MHz": 6.28, "highest_NQR_line_MHz": 1.81}, "O2": {"Vzz_1e21_V_per_m2": 10.5, "asymmetry": 0.44, "isotope": "17O", "quadrupole_coupling_size_MHz": 6.48, "highest_NQR_line_MHz": 1.88}, "O3": {"Vzz_1e21_V_per_m2": 10.2, "asymmetry": 0.45, "isotope": "17O", "quadrupole_coupling_size_MHz": 6.31, "highest_NQR_line_MHz": 1.82}}}, "structure": {"cell": {"a": 5.292, "b": 9.154, "c": 5.177, "beta": 110.4}, "sites": [["Na", "2a", 0, 0, 0], ["Li", "2b", 0, 0.171, 0.5], ["Li", "2b", 0, 0.4958, 0.5], ["Li", "2b", 0, 0.8311, 0.5], ["Ni", "2a", 0, 0.6659, 0], ["Te", "2a", 0, 0.3325, 0], ["O", "4c", 0.2087, 0.4877, 0.2372], ["O", "4c", 0.2215, 0.3204, 0.7723], ["O", "4c", 0.2542, 0.6899, 0.764]], "relaxed_in": "r²SCAN+U (U = 2.4 eV on Ni)", "starting_structure": "a calculated one from the Open Quantum Materials Database"}, "ground_state": {"method": "r²SCAN+U", "program": "our DFT code", "energy_above_hull_meV_per_atom": 31, "magnetic_order": "antiferromagnetic"}, "notes_on_the_results": {"notes": ["Where the asymmetry is near 1, Vzz's sign and axis say little."]}, "run_times": {"this_property": ["Our DFT code, r²SCAN+U single point with electric field gradients (24 atoms, 168 k-points, spin-polarised): 31 s on 16 vCPUs (AMD EPYC)."]}}